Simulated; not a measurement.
{"formula": "C14H10CdN6S2", "space_group": "P-1", "property": "refractive index and optical absorption", "method": {"name": "r²SCAN+rVV10 by independent particles, moved to HSE06's gap, without excitons, local fields, phonons or spin–orbit coupling", "program": "dft", "known_error": "In our tests on 54 crystals with direct gaps over 1.2 eV, it missed the refractive index measured below the gap by 3% on average, while Abbe numbers were about a quarter too high, and absorption near the edge was often only half the measured."}, "notes": ["Local fields would lower the index and the absorption most for light polarised perpendicular to its layers. In our tests on four layered semiconductors, that index less the one within the layers was 0.2 to 0.6 too high, so a large birefringence may be half the real one, and a small one many times too small or of the wrong sign.", "The onsets share the error of HSE06's gap. In our tests on 150 semiconductors to which it gave 1 to 4 eV, HSE06 missed the measured gap by 0.3 eV on average, and was up to about 1 eV too narrow in ionic ones.", "Coordinates of k are in the reciprocal axes of the conventional cell.", "The remaining notes are on the crystal's structure and ground state.", "The gap in r²SCAN+rVV10 is typically 20 to 30% too narrow, by our tests."], "structure": {"cell": {"a": 6.027, "b": 7.908, "c": 8.69, "alpha": 109.84, "beta": 101.44, "gamma": 94.21}, "sites": [["Cd", "1a", 0, 0, 0], ["C", "2i", 0.0836, 0.2871, 0.6393], ["C", "2i", 0.0999, 0.6922, 0.4759], ["C", "2i", 0.1124, 0.7795, 0.6475], ["C", "2i", 0.2221, 0.1071, 0.4064], ["C", "2i", 0.2447, 0.1836, 0.5787], ["C", "2i", 0.2694, 0.5785, 0.4226], ["C", "2i", 0.4904, 0.7855, 0.0125], ["N", "2i", 0.0457, 0.1249, 0.2948], ["N", "2i", 0.3297, 0.1721, 0.0069], ["N", "2i", 0.4262, 0.5554, 0.5348], ["H", "2i", 0.1018, 0.3538, 0.7736], ["H", "2i", 0.2545, 0.7677, 0.7394], ["H", "2i", 0.2603, 0.5131, 0.2881], ["H", "2i", 0.3475, 0.0294, 0.3535], ["H", "2i", 0.3911, 0.1676, 0.6647], ["S", "2i", 0.24, 0.7229, 0.0389]], "relaxed_in": "r²SCAN+rVV10", "starting_structure": "a measured one from the Crystallography Open Database"}, "values": {"refractive_index_at_long_wavelengths": 1.95, "electronic_permittivity": 3.86, "refractive_index_at_589_nm": 2.07, "refractive_index_at_589_nm_by_polarisation": {"at 30° from b": 1.75, "at 9° from c": 1.89, "at 23° from a": 2.58}, "birefringence_at_long_wavelengths": 0.596, "birefringence_at_589_nm": 0.83, "abbe_number": 6.9, "onset_of_direct_absorption_at_1_per_μm_eV": 2.88, "onset_above_band_gap_eV": 0.07, "onset_of_direct_absorption_at_10_per_μm_eV": 2.9, "direct_absorption_at_589_nm_per_μm": 0, "efficiency_of_an_ideal_solar_cell_0.5_μm_thick_by_direct_absorption_percent": 5.9}, "ground_state": {"method": "r²SCAN+rVV10", "program": "dft", "energy_above_hull_meV_per_atom": 279, "magnetic_order": "none"}, "notes_on_the_results": {"notes": ["Every transition is moved up by 0.70 eV, which makes the least direct gap 2.88 eV, as in HSE06. The band gap in HSE06 is 2.81 eV, and without phonons nothing is absorbed between the two.", "The transition across r²SCAN+rVV10's least direct gap, at the zone-boundary point k = (0, 0, 0.5), is allowed: its Kane energy 2|p|²/m is 2.26 eV, as a mean over polarisations.", "Some polarisation reaches 1 per μm at 2.88 eV, and at 3.22 eV all of them do, a spread of 0.34 eV. The first polarisation lies at 24° from a and the last at 35° from b, 88° apart.", "Up to 10 eV, the mean ε₂, smoothed, has peaks of 3.0 at 3.1 eV, 1.7 at 5.1 eV and 7.7 at 6.4 eV.", "The mean indices, the absorption, its onsets and the efficiency are from n and k averaged over the three principal polarisations, whose permittivities are the eigenvalues of the complex tensor. The electronic permittivity is the mean of those eigenvalues in the static limit, and so needn't be the mean index squared.", "Sunlight (AM1.5G) offers 3.0 mA/cm² above the band gap of 2.81 eV, of which a film 500 nm thick on a mirror, with no reflection at its front, absorbs 2.6 by direct transitions. With only the radiative loss of a perfect absorber with that gap, a film's efficiency would be 5.9%.", "The remaining notes are on the crystal's structure and ground state.", "Its volume ends 5% smaller than in the measured structure from which it began. The calculation leaves out thermal and zero-point expansion."]}, "run_times": {"this_property": ["HSE06 single point with band energies (33 atoms, 36 k-points, bands at 6 k-points): 26 s on 32 vCPUs (AMD EPYC).", "r²SCAN+rVV10 single point with independent-particle optics, 2 runs (33 atoms, 48 k-points): 24 s (1 k-point for the optics, 45 empty bands) and 4.6 min (87 empty bands) on 16 vCPUs (AMD EPYC).", "Together these used 94 vCPU-minutes."]}}